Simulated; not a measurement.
{"material": "amorphous SiO₂/largely crystalline HfO₂ with an oxide layer of 75% Na and 25% Li", "family": "dipole layers between amorphous silica and largely crystalline hafnia", "design": {"dopant": "Li", "codopant": "Na", "share": 75}, "added_cations_1e14_per_cm2": {"Li": 1.81, "Na": 5.44}, "method": "Learned potentials made this structure. NEP89 quenched the two films, and PET-MAD relaxed them, and then, with every mass set to 25 u, melted the middle of the stack at 5000 K, held it at 3200 K for 4.5 ps, cooled it to 1400 K in 9 ps and then to 100 K, and relaxed it. r²SCAN at 500 eV (PAW, Γ point, dipole correction) then relaxed it for up to 12 steps, towards 0.12 eV/Å. Atoms tagged 0 stayed where the potentials put them, and those tagged 2 moved as one body. The undoped stacks' and crystalline oxides' values were calculated beforehand in the DFT code, with the same PAW files. A threshold shift is the vacuum step of a blank, which is the same stack with a layer of HfO₂, less this stack's.", "check_against_measurements": "This method missed its check: for six elements, differences between mean shifts were 0.32 V off, where 0.25 was allowed and predicting no change gives 0.44. That supports a large change's direction, and not its size. The other quantities are unchecked. No measured shift was compared for Li. No measured shift was compared for Na.", "limits": "There is no silicon channel, gate metal or fixed charge, and the layer was put at the interface by hand. The potentials have no explicit long-range electrostatics. PET-MAD's energies favour large dipoles more than r²SCAN's do, so it probably exaggerates differences between layers. The slab's free faces can set its gap. The melt's height is fixed by an assumed volume for each oxide, which the added thickness mostly repeats.", "note": "This is one small glass. Its step scatters from glass to glass by 0.6 to 1.2 V, depending on the layer, so only the mean of many is a prediction. A state's shares are as the DFT code divides it among the atoms, and another division would give other shares.", "zero_of_the_shifts": "The blank only adds HfO₂ to HfO₂, which should shift nothing, yet its vacuum step lies 0.26 ± 0.05 V from that of the stack with no layer, for an unknown cause. So the zero of these shifts is unsure by about that much, and those from the blank were mostly more negative than the measured ones.", "threshold_shift_of_all_cells_V": {"mean": -1.454, "standard_error": 0.088, "cells": 125, "mean_from_the_stack_with_no_layer": -1.189}, "r2SCAN": {"vacuum_step_hafnia_less_silica_eV": 1.603, "slab_gap_eV": 2.664, "highest_filled_state_shares": {"O": 0.96, "Si": 0.0, "Hf": 0.04, "Na": 0.0, "Li": 0.0}, "lowest_empty_state_shares": {"O": 0.7, "Si": 0.27, "Hf": 0.0, "Na": 0.02, "Li": 0.0}, "threshold_shift_V": -3.305, "largest_force_left_eV_per_angstrom": 0.097, "dopants": {"Li": {"effective_coordination_number": 2.96, "oxygen_bond_angstrom": 1.902, "share_of_its_oxygens_on_Si": 0.6, "share_of_its_oxygens_on_Hf": 0.4}, "Na": {"effective_coordination_number": 4.25, "oxygen_bond_angstrom": 2.338, "share_of_its_oxygens_on_Si": 0.72, "share_of_its_oxygens_on_Hf": 0.48}}, "Si_O_Si_bridges": 42, "oxygens_on_one_Si": 12, "O_O_bonds": 0}, "structure_from_the_learned_potentials": {"cell_angstrom": [10.5, 10.5, 28.0], "elements": "O O O O O Si Si Si Si O Si Si O O O O O O O O Si Si O O Si Si O O O O Si O O Si Si O O Si O O Si Si Si Si O Si O O O O O O Si Si O O O Si O O O O O Si O O O O O Si O O Hf O Hf Hf Hf Hf O O O O O O O O O O O Hf O O O O O O O O O O O O O O Hf Hf Hf O O O O O Hf Hf Hf O O O O O Hf Hf Hf Hf Hf Hf O Hf O Hf Hf O O O O O Hf Hf O O Hf O O O Na O O Li Li O Na Na Na Na Na O", "tags": "011010011110010011100101011000111100001111111011100001110000000000111001221111211121211221222121121212211212212121211212122122221122111121222112111111111111", "positions_angstrom": [[1.5, 6.109, 8.648], [0.25, 1.269, 11.768], [9.187, 9.548, 11.831], [9.453, 1.032, 5.321], [0.053, 7.41, 12.598], [4.208, 8.184, 6.326], [9.647, 2.476, 6.116], [6.613, 9.829, 15.578], [9.586, 7.995, 11.528], [3.608, 9.326, 10.449], [7.429, 3.841, 9.555], [3.072, 6.487, 8.515], [7.533, 4.379, 8.017], [9.215, 4.8, 12.056], [8.498, 3.562, 5.702], [2.8, 2.696, 7.64], [2.012, 1.401, 9.82], [0.868, 3.631, 10.832], [5.095, 7.811, 12.109], [9.347, 2.106, 7.679], [7.524, 4.675, 6.431], [9.913, 4.263, 10.684], [7.769, 8.031, 7.76], [7.034, 5.423, 13.335], [6.704, 9.218, 7.79], [0.053, 6.714, 8.972], [7.114, 8.623, 16.696], [3.265, 4.152, 5.556], [8.193, 6.123, 6.046], [9.105, 8.671, 5.52], [1.544, 2.178, 11.241], [5.769, 2.562, 12.557], [9.366, 0.442, 9.758], [6.454, 1.804, 11.371], [9.963, 10.041, 5.832], [0.976, 9.902, 5.313], [5.645, 8.907, 6.605], [2.952, 1.328, 8.505], [5.706, 0.354, 11.107], [7.19, 5.272, 17.065], [7.794, 5.625, 11.92], [3.735, 7.842, 11.243], [9.338, 0.599, 11.372], [5.698, 5.13, 14.307], [9.78, 5.493, 9.628], [2.338, 2.895, 6.084], [7.997, 1.365, 11.857], [3.583, 6.742, 10.038], [7.025, 5.037, 10.602], [3.351, 7.867, 7.679], [0.69, 3.065, 5.951], [9.98, 10.101, 7.455], [4.397, 5.188, 6.194], [4.896, 10.154, 9.896], [5.903, 9.112, 9.188], [8.149, 7.2, 11.617], [5.934, 4.643, 5.991], [2.359, 10.478, 5.928], [3.961, 5.355, 7.762], [3.424, 9.337, 5.506], [2.252, 0.192, 7.56], [2.692, 1.472, 5.333], [4.458, 0.77, 8.768], [8.807, 7.499, 6.653], [10.143, 7.243, 7.516], [4.354, 6.725, 5.579], [10.342, 7.953, 10.029], [8.871, 3.228, 10.018], [6.461, 2.577, 9.904], [9.003, 0.622, 8.236], [7.481, 0.161, 7.806], [2.652, 7.732, 12.432], [4.007, 5.057, 22.258], [5.157, 3.306, 22.683], [4.88, 0.7, 18.113], [5.638, 6.961, 17.352], [1.182, 8.073, 14.113], [7.869, 8.924, 18.627], [10.407, 3.316, 22.687], [7.797, 10.474, 14.764], [1.597, 6.986, 18.847], [6.655, 3.484, 18.965], [2.715, 3.314, 22.634], [2.599, 6.856, 15.022], [5.477, 5.057, 20.869], [9.185, 10.248, 18.176], [9.69, 6.132, 17.815], [5.476, 8.559, 20.867], [10.403, 10.315, 22.682], [5.669, 3.892, 17.297], [7.961, 10.313, 22.632], [8.003, 8.563, 20.675], [5.478, 1.56, 20.864], [10.402, 7.109, 15.315], [2.712, 10.311, 22.63], [1.222, 10.317, 19.144], [5.918, 3.809, 15.22], [2.756, 1.566, 20.674], [9.228, 3.076, 18.262], [2.754, 8.564, 20.67], [4.192, 2.549, 17.789], [5.154, 10.31, 22.679], [5.152, 6.808, 22.682], [3.078, 9.368, 14.469], [4.198, 7.713, 14.044], [1.342, 10.316, 21.156], [2.176, 2.862, 17.134], [8.005, 5.062, 20.677], [10.403, 6.812, 22.683], [1.327, 2.897, 18.945], [7.96, 6.816, 22.633], [5.621, 6.53, 15.227], [6.595, 3.31, 21.157], [10.315, 1.434, 18.655], [1.345, 3.316, 21.159], [3.196, 0.04, 17.515], [1.707, 4.641, 16.451], [8.007, 1.565, 20.676], [6.452, 10.21, 19.043], [7.964, 3.313, 22.634], [0.946, 6.494, 16.935], [4.004, 8.559, 22.255], [9.255, 8.562, 22.26], [8.423, 4.802, 18.597], [6.591, 6.809, 21.158], [9.258, 5.062, 22.261], [2.71, 6.814, 22.626], [4.01, 1.559, 22.258], [0.695, 1.38, 16.85], [2.005, 0.045, 15.732], [6.593, 10.311, 21.157], [0.226, 8.564, 20.87], [4.309, 5.204, 13.517], [6.901, 7.024, 18.964], [0.571, 9.933, 14.471], [5.625, 9.08, 14.561], [9.258, 1.565, 22.262], [2.451, 8.779, 18.53], [0.228, 1.568, 20.871], [2.756, 5.059, 20.672], [1.34, 6.813, 21.154], [5.844, 0.516, 16.443], [1.477, 8.643, 16.766], [0.226, 5.064, 20.868], [1.188, 9.701, 9.407], [4.367, 8.287, 17.968], [2.792, 1.852, 15.434], [4.153, 3.636, 12.384], [2.752, 5.034, 14.781], [4.505, 5.376, 17.591], [4.063, 1.182, 13.621], [9.526, 9.818, 15.961], [7.396, 2.159, 14.308], [8.345, 6.429, 15.466], [6.903, 9.202, 12.635], [2.772, 2.365, 12.175]]}, "structure_after_r2SCAN": {"cell_angstrom": [10.5, 10.5, 28.0], "elements": "O O O O O Si Si Si Si O Si Si O O O O O O O O Si Si O O Si Si O O O O Si O O Si Si O O Si O O Si Si Si Si O Si O O O O O O Si Si O O O Si O O O O O Si O O O O O Si O O Hf O Hf Hf Hf Hf O O O O O O O O O O O Hf O O O O O O O O O O O O O O Hf Hf Hf O O O O O Hf Hf Hf O O O O O Hf Hf Hf Hf Hf Hf O Hf O Hf Hf O O O O O Hf Hf O O Hf O O O Na O O Li Li O Na Na Na Na Na O", "tags": "011010011110010011100101011000111100001111111011100001110000000000111001221111211121211221222121121212211212212121211212122122221122111121222112111111111111", "positions_angstrom": [[1.5, 6.109, 8.648], [0.244, 1.348, 11.751], [9.247, 9.583, 11.797], [9.453, 1.032, 5.321], [0.152, 7.534, 12.661], [4.208, 8.184, 6.326], [9.647, 2.476, 6.116], [6.993, 9.765, 15.491], [9.679, 8.031, 11.568], [3.609, 9.3, 10.439], [7.446, 3.853, 9.562], [3.072, 6.487, 8.515], [7.533, 4.379, 8.017], [9.354, 4.828, 11.985], [8.498, 3.562, 5.702], [2.8, 2.696, 7.64], [2.019, 1.377, 9.816], [0.92, 3.641, 10.676], [5.224, 7.853, 12.014], [9.347, 2.106, 7.679], [7.524, 4.675, 6.431], [9.959, 4.261, 10.596], [7.769, 8.031, 7.76], [7.232, 5.412, 13.335], [6.704, 9.218, 7.79], [0.06, 6.72, 8.97], [7.578, 8.61, 16.584], [3.265, 4.152, 5.556], [8.193, 6.123, 6.046], [9.105, 8.671, 5.52], [1.555, 2.215, 11.204], [5.764, 2.55, 12.542], [9.403, 0.457, 9.744], [6.45, 1.816, 11.348], [9.963, 10.041, 5.832], [0.976, 9.902, 5.313], [5.645, 8.907, 6.605], [2.952, 1.328, 8.505], [5.681, 0.374, 11.093], [7.632, 5.264, 16.962], [7.921, 5.637, 11.91], [3.816, 7.805, 11.235], [9.352, 0.635, 11.358], [5.913, 5.147, 14.33], [9.765, 5.468, 9.521], [2.338, 2.895, 6.084], [7.983, 1.363, 11.792], [3.64, 6.726, 10.008], [7.103, 5.058, 10.61], [3.351, 7.867, 7.679], [0.69, 3.065, 5.951], [9.98, 10.101, 7.455], [4.397, 5.188, 6.194], [4.888, 10.144, 9.895], [5.906, 9.114, 9.183], [8.261, 7.211, 11.597], [5.934, 4.643, 5.991], [2.359, 10.478, 5.928], [3.961, 5.355, 7.762], [3.424, 9.337, 5.506], [2.252, 0.192, 7.56], [2.692, 1.472, 5.333], [4.458, 0.77, 8.768], [8.807, 7.499, 6.653], [10.143, 7.243, 7.516], [4.354, 6.725, 5.579], [10.404, 7.936, 10.046], [8.886, 3.219, 9.994], [6.456, 2.605, 9.888], [9.003, 0.622, 8.236], [7.481, 0.161, 7.806], [2.769, 7.612, 12.42], [4.593, 5.055, 22.163], [5.743, 3.304, 22.588], [5.372, 0.616, 18.047], [6.106, 7.03, 17.344], [1.416, 8.072, 14.157], [8.454, 8.934, 18.501], [10.993, 3.314, 22.592], [8.054, 10.436, 14.524], [2.142, 6.966, 18.783], [7.177, 3.49, 18.897], [3.301, 3.312, 22.538], [2.93, 6.848, 15.02], [6.063, 5.055, 20.774], [9.675, 10.334, 18.016], [10.197, 6.131, 17.803], [6.062, 8.557, 20.771], [10.989, 10.313, 22.586], [6.071, 3.965, 17.347], [8.548, 10.311, 22.537], [8.59, 8.561, 20.58], [6.064, 1.558, 20.769], [10.825, 6.918, 15.3], [3.298, 10.309, 22.534], [1.71, 10.302, 19.044], [6.103, 3.84, 15.247], [3.342, 1.564, 20.579], [9.742, 3.092, 18.162], [3.34, 8.562, 20.574], [4.708, 2.491, 17.714], [5.74, 10.308, 22.584], [5.738, 6.806, 22.586], [3.318, 9.363, 14.314], [4.449, 7.7, 14.023], [1.928, 10.314, 21.061], [2.697, 2.795, 17.056], [8.591, 5.06, 20.582], [10.989, 6.81, 22.588], [1.857, 2.882, 18.859], [8.546, 6.814, 22.537], [5.873, 6.541, 15.224], [7.182, 3.308, 21.062], [10.8, 1.465, 18.654], [1.932, 3.314, 21.063], [3.631, 0.074, 17.44], [2.222, 4.58, 16.399], [8.593, 1.563, 20.581], [7.026, 10.197, 18.933], [8.55, 3.311, 22.539], [1.456, 6.435, 16.907], [4.591, 8.557, 22.16], [9.841, 8.56, 22.165], [8.902, 4.805, 18.495], [7.178, 6.807, 21.062], [9.844, 5.06, 22.166], [3.297, 6.812, 22.53], [4.596, 1.557, 22.162], [1.141, 1.413, 16.794], [2.352, 0.004, 15.744], [7.179, 10.309, 21.062], [0.812, 8.562, 20.775], [4.55, 5.23, 13.489], [7.442, 7.038, 18.862], [0.805, 9.912, 14.583], [5.889, 9.034, 14.576], [9.845, 1.563, 22.166], [2.941, 8.778, 18.466], [0.814, 1.566, 20.775], [3.342, 5.057, 20.577], [1.926, 6.811, 21.059], [6.323, 0.507, 16.358], [1.978, 8.568, 16.697], [0.812, 5.062, 20.773], [1.24, 9.699, 9.493], [4.918, 8.468, 17.924], [3.212, 1.762, 15.322], [4.205, 3.634, 12.482], [3.024, 5.04, 14.721], [4.973, 5.48, 17.708], [4.04, 0.997, 13.363], [9.774, 10.921, 15.778], [7.041, 2.002, 14.39], [8.736, 6.486, 15.427], [7.025, 9.241, 12.596], [2.779, 2.42, 12.133]]}, "run_times": ["melt and quench of 2 cells with the learned potential PET-MAD, 64 runs (156 atoms): 2,071 to 7,393 s each on 4 vCPUs (AMD EPYC, Intel Xeon).", "r²SCAN relaxation, 126 runs (156 atoms): 105 to 1,042 s each on 16 vCPUs (AMD EPYC, Intel Xeon).", "HSE06 single point, 4 runs (156 atoms): 309 to 415 s each on 16 vCPUs (AMD EPYC)."]}